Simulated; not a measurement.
{"series": "Capture at the levels of Mg_Zn–v_O in crystalline InGaZnO₄, with Ga and Zn ordered in rows", "what_changes": "the charge", "about": "These values are gathered from the members' own records, and the series may have further members that aren't given here. A pair of members is compared in the methods that have both. The methods disagree on it if two put it in opposite orders, each by more than any stated margin, and it's otherwise too close to tell if one is within that margin. Signs are counted likewise. A percentage is null where the mean size is within the margin. Agreement between methods doesn't show that they're right.", "quantities": [{"quantity": "the level above the valence band, in eV", "methods_and_checks": ["DFT, in supercells of 120 to 224 sites, with the screened hybrid HSE06, r²SCAN with 1/ε∞ of exact exchange (DD-r²SCAN), the middle-range hybrid HISS and plain r²SCAN. Each has its own band edges and its own curves, along the line between the two charges' minima. A small v is a vacancy. HSE06's levels passed their lab check, missing 55 measured ones, mostly in Si, Ge and GaN, by 0.13 eV on average (10% of the gap), while HISS's and r²SCAN's failed it. HSE06's differences within a host missed by 0.14 eV, nearly their own mean size, its only three in oxides were about 0.4 eV too shallow, and no gate oxide or silicon nitride was checked."], "members": [{"member": "(+2/+1)", "note": "It lies on site 4 of O's 4 kinds (3 In and 1 Zn at a mean 2.12 Å in the crystal). +1 is never the stable charge. Its own record has further notes.", "HSE06": 2.62, "DD-r²SCAN": 3.2, "HISS": 3.32, "r²SCAN": 1.62}, {"member": "(+1/0)", "note": "It lies on site 4 of O's 4 kinds (3 In and 1 Zn at a mean 2.12 Å in the crystal). +1 is never the stable charge. Its own record has further notes.", "HSE06": 2.56, "DD-r²SCAN": 3.21, "HISS": 3.24, "r²SCAN": 1.59}], "agreement": {"margin": 0.03, "all methods": {"on_each_member's_sign": {"disagree": 0}, "on_each_pair's_order": {"agree": 0, "disagree": 0}}, "DD-r²SCAN against HSE06": {"on_each_member's_sign": {"disagree": 0}, "on_each_pair's_order": {"agree": 0, "disagree": 0}, "mean_difference": 0.615, "mean_absolute_difference_as_percent_of_the_mean_size": 23.7, "mean_absolute_difference_in_changes_between_members_as_percent_of_their_mean_size": 116.7}, "HISS against HSE06": {"on_each_member's_sign": {"disagree": 0}, "on_each_pair's_order": {"disagree": 0}, "mean_absolute_difference_as_percent_of_the_mean_size": 26.6, "mean_absolute_difference_in_changes_between_members_as_percent_of_their_mean_size": 33.3}, "r²SCAN against HSE06": {"on_each_member's_sign": {"disagree": 0}, "on_each_pair's_order": {"agree": 0, "disagree": 0}, "mean_difference": -0.985, "mean_absolute_difference_as_percent_of_the_mean_size": 38.0, "mean_absolute_difference_in_changes_between_members_as_percent_of_their_mean_size": 50.0}}}, {"quantity": "the mean of the two charges' relaxation energies, in eV", "methods_and_checks": ["DFT, in supercells of 120 to 224 sites, with the screened hybrid HSE06, r²SCAN with 1/ε∞ of exact exchange (DD-r²SCAN), the middle-range hybrid HISS and plain r²SCAN. Each has its own band edges and its own curves, along the line between the two charges' minima. A small v is a vacancy. These missed their lab check: 20 in HSE06, mostly in GaN, were too large by 0.17 eV on average (53% of their mean), as an offset and not a factor, though changes within a host were good to 28%."], "members": [{"member": "(+2/+1)", "note": "It lies on site 4 of O's 4 kinds (3 In and 1 Zn at a mean 2.12 Å in the crystal). +1 is never the stable charge. Its own record has further notes. HSE06's, DD-r²SCAN's, HISS's and r²SCAN's rest on an extended curve.", "HSE06": 0.96, "DD-r²SCAN": 1.01, "HISS": 1.07, "r²SCAN": 0.86}, {"member": "(+1/0)", "note": "It lies on site 4 of O's 4 kinds (3 In and 1 Zn at a mean 2.12 Å in the crystal). +1 is never the stable charge. Its own record has further notes.", "HSE06": 0.87, "DD-r²SCAN": 0.94, "HISS": 1.03, "r²SCAN": 0.75}], "agreement": {"margin": 0.03, "all methods": {"on_each_member's_sign": {"disagree": 0}, "on_each_pair's_order": {"disagree": 0}}, "DD-r²SCAN against HSE06": {"on_each_member's_sign": {"disagree": 0}, "on_each_pair's_order": {"disagree": 0}, "mean_difference": 0.06, "mean_absolute_difference_as_percent_of_the_mean_size": 6.6, "mean_absolute_difference_in_changes_between_members_as_percent_of_their_mean_size": 22.2}, "HISS against HSE06": {"on_each_member's_sign": {"disagree": 0}, "on_each_pair's_order": {"disagree": 0}, "mean_difference": 0.135, "mean_absolute_difference_as_percent_of_the_mean_size": 14.8, "mean_absolute_difference_in_changes_between_members_as_percent_of_their_mean_size": 55.6}, "r²SCAN against HSE06": {"on_each_member's_sign": {"disagree": 0}, "on_each_pair's_order": {"disagree": 0}, "mean_difference": -0.11, "mean_absolute_difference_as_percent_of_the_mean_size": 12.0, "mean_absolute_difference_in_changes_between_members_as_percent_of_their_mean_size": 22.2}}}, {"quantity": "the classical barrier to capturing an electron, in eV, where the level is in the gap and the curves give one under 2.5", "methods_and_checks": ["DFT, in supercells of 120 to 224 sites, with the screened hybrid HSE06, r²SCAN with 1/ε∞ of exact exchange (DD-r²SCAN), the middle-range hybrid HISS and plain r²SCAN. Each has its own band edges and its own curves, along the line between the two charges' minima. A small v is a vacancy. These missed their lab check: half of 16 in HSE06 were 0.12 to 2.3 eV where the measured activation energy is under 0.09, so a high one doesn't show that the real capture is slow."], "members": [{"member": "(+2/+1)", "note": "It lies on site 4 of O's 4 kinds (3 In and 1 Zn at a mean 2.12 Å in the crystal). +1 is never the stable charge. Its own record has further notes. HSE06's, DD-r²SCAN's, HISS's and r²SCAN's rest on an extended curve.", "HSE06": 0.07, "DD-r²SCAN": 0.0, "HISS": 0.02}, {"member": "(+1/0)", "note": "It lies on site 4 of O's 4 kinds (3 In and 1 Zn at a mean 2.12 Å in the crystal). +1 is never the stable charge. Its own record has further notes.", "HSE06": 0.04, "DD-r²SCAN": 0.0, "HISS": 0.01}]}, {"quantity": "the classical barrier to capturing a hole, in eV, where the level is in the gap and the curves give one under 2.5", "methods_and_checks": ["DFT, in supercells of 120 to 224 sites, with the screened hybrid HSE06, r²SCAN with 1/ε∞ of exact exchange (DD-r²SCAN), the middle-range hybrid HISS and plain r²SCAN. Each has its own band edges and its own curves, along the line between the two charges' minima. A small v is a vacancy. These missed their lab check: half of 16 in HSE06 were 0.12 to 2.3 eV where the measured activation energy is under 0.09, so a high one doesn't show that the real capture is slow."], "members": [{"member": "(+2/+1)", "note": "It lies on site 4 of O's 4 kinds (3 In and 1 Zn at a mean 2.12 Å in the crystal). +1 is never the stable charge. Its own record has further notes."}, {"member": "(+1/0)", "note": "It lies on site 4 of O's 4 kinds (3 In and 1 Zn at a mean 2.12 Å in the crystal). +1 is never the stable charge. Its own record has further notes."}]}]}